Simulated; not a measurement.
{"formula": "Sr8Ag2Zn", "space_group": "Cm", "property": "electric field gradients and quadrupole couplings", "method": {"name": "r²SCAN", "program": "dft", "known_error": "These runs use the DFT code's usual PAW data, as the ground state did."}, "notes": ["The gradients are for atoms at rest. Vzz is the tensor's principal value of largest size. A coupling is the size of eQVzz/h, for the isotope's tabulated quadrupole moment Q (Stone, IAEA, INDC(NDS)-0833, 2021). A site's number counts its element's sites in the structure's order.", "The gradients are those of the magnetic state, whose order, uneven filling of the orbitals or slight distortion can give a site a gradient or an asymmetry that the structure's symmetry forbids. Where it makes a site's atoms differ, the largest is given. An NQR line leaves out the hyperfine field of that order, which would split it.", "The remaining notes are on the crystal's structure and ground state.", "r²SCAN can give a metal moments that are too large, or that the real one lacks, and can choose the wrong order."], "structure": {"cell": {"a": 9.726, "b": 14.314, "c": 7.157, "beta": 108.18}, "sites": [["Sr", "2a", 0, 0, 0], ["Sr", "2a", 0.2776, 0, 0.6166], ["Sr", "4b", 0.1352, 0.2926, 0.7999], ["Sr", "4b", 0.3487, 0.3692, 0.4036], ["Sr", "4b", 0.4304, 0.1345, 0.1889], ["Ag", "4b", 0.1458, 0.1857, 0.3179], ["Zn", "2a", 0.6473, 0, 0.0278]], "relaxed_in": "r²SCAN", "starting_structure": "a calculated one from the Alexandria database"}, "values": {"sites": {"Sr1": {"Vzz_1e21_V_per_m2": 0.63, "asymmetry": 0.6, "isotope": "87Sr", "quadrupole_coupling_size_MHz": 4.62, "highest_NQR_line_MHz": 0.747}, "Sr2": {"Vzz_1e21_V_per_m2": 3.01, "asymmetry": 0.77, "isotope": "87Sr", "quadrupole_coupling_size_MHz": 22.2, "highest_NQR_line_MHz": 3.52}, "Sr3": {"Vzz_1e21_V_per_m2": -4.39, "asymmetry": 0.23, "isotope": "87Sr", "quadrupole_coupling_size_MHz": 32.3, "highest_NQR_line_MHz": 5.37}, "Sr4": {"Vzz_1e21_V_per_m2": 2.61, "asymmetry": 0.53, "isotope": "87Sr", "quadrupole_coupling_size_MHz": 19.3, "highest_NQR_line_MHz": 3.14}, "Sr5": {"Vzz_1e21_V_per_m2": 4.1, "asymmetry": 0.74, "isotope": "87Sr", "quadrupole_coupling_size_MHz": 30.2, "highest_NQR_line_MHz": 4.81}, "Ag": {"Vzz_1e21_V_per_m2": -6.4, "asymmetry": 0.5}, "Zn": {"Vzz_1e21_V_per_m2": 1.63, "asymmetry": 0.35, "Vzz_axis": "at 44° to its shortest bond (to Sr)", "isotope": "67Zn", "quadrupole_coupling_size_MHz": 4.82, "highest_NQR_line_MHz": 1.41}}}, "ground_state": {"method": "r²SCAN", "program": "dft", "energy_above_hull_meV_per_atom": null, "magnetic_order": "ferromagnetic"}, "notes_on_the_results": {"notes": ["At Sr1, Sr2, Sr3, Sr4, Sr5 and Ag, a coarser mesh of k-points may change the gradient by up to a quarter, or by 0.04 × 10²¹ V/m² where it is small.", "The remaining notes are on the crystal's structure and ground state.", "We don't give the energy above the hull, which is in doubt."]}, "run_times": {"this_property": ["r²SCAN single point with electric field gradients (11 atoms, 480 k-points, spin-polarised): 11 min on 16 vCPUs (Intel Xeon).", "r²SCAN single point with electric field gradients on a coarser k-mesh as a check (11 atoms, 200 k-points, spin-polarised): 5.2 min on 16 vCPUs (Intel Xeon).", "Together these used 4.4 vCPU-hours."]}}